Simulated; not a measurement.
{"title": "SF₆ breaking its S–F bond, on bare hexagonal La₂O₃(0001)", "sort": "an etchant's dissociation", "process": "chemical etching, by neutral molecules or atoms in a vacuum, with no ions, light or solvent", "equation": "the surface + SF₆(g) → F (on 3 La) + SF₅ (on 2 La and 1 O), with the surface's La57–O84 formed, and La73–O82 parted", "notation": "A star marks an atom that is bound to the rest of the solid, a dot a dangling bond, and (g) one molecule or atom in the gas.", "surface": "bare hexagonal La₂O₃(0001).", "molecules": ["SF₆, sulfur hexafluoride"], "series": [{"series": "A molecule breaks one of its bonds on a bare surface (the surface: bare hexagonal La₂O₃(0001))", "what_changes": "the etchant", "here": "SF₆"}, {"series": "A molecule breaks one of its bonds on a bare surface (the etchant: SF₆)", "what_changes": "the surface and its site", "here": "bare hexagonal La₂O₃(0001)"}], "method": {"slab": "The slab was cut from the bulk crystal, with 2 layers of five planes, of which the lowest is held. Its back is bare and relaxed. For this record DFT relaxed all but the 45 held atoms of the slab's 90 (La₃₆O₅₄), in a periodic cell of 11.79 by 11.79 Å at 120° (1.20 nm²) that is 27.5 Å high. The cell's sides and the held atoms' places were set beforehand, with our DFT code, another plane-wave PAW code.", "dft": "Plane-wave PAW DFT in VASP 6.6.1, with a cutoff of 500 eV, the Γ point alone, Gaussian smearing of 0.01 eV and a dipole correction. Each gas is one molecule in a box, at the same cutoff. The PAW datasets are VASP's F_GW_new, La_GW, O_GW_new and S_h, whose projectors are applied in real space on slabs. Structures were converged on r²SCAN+rVV10's own forces, to 0.03 eV/Å unless a doubt says otherwise, by our optimiser, in which a learned potential only chooses the next point. Each energy is then a single point from a fresh start, with its total moment held at a whole number. Where a closed shell on a slab had orbitals that polarise easily, or a narrow gap, a start with opposed moments was tried too, and a triplet if that won, if the gap was narrow or, in r²SCAN+rVV10, if one atom had filled and empty levels close together. A molecule with a small gap was tried at other total moments. Other methods began from r²SCAN+rVV10's moments, and on a slab kept an open shell's total. The lowest state is given, and that search can miss a lower one. The values in HSE06-D3(BJ), rev-vdW-DF2 and RPBE are such single points on r²SCAN+rVV10's structures, and not those methods' own minima or saddles. RPBE has no dispersion term, so can put a state that dispersion binds, as it does a large adsorbed molecule, far too high. Short launches in RPBE start each run, seed its spins, and print the charges of r²SCAN+rVV10's orbitals, which they then hold still. Their energies and forces, of which VASP can warn, aren't used. HSE06's exact exchange is on VASP's coarser grid (PRECFOCK = Fast), which by an estimate puts about 1% of such cases off by 0.02 to 0.05 eV, or over 10% of a small value.", "search": "Paths were searched with the potential PET-MAD (PET-MAD-S 1.6, learned from r²SCAN without spin), with D3(BJ) added. From 1 choice of reacting atoms it relaxed 297 poses with the bonds half made, tried to climb from 16 of them to saddles, and drove the bonds from 30 other starts, and found 22 paths, repeats included. 2 of the lowest paths were then tried in DFT. A path, or another reaction altogether, may exist. Beside those counts, a second search from 27 new starts, with another learned potential, offered DFT no further path.", "zero_point_terms": "They are harmonic, from the vibrations of 16 atoms at and around the reacting bonds, with all the others held. DFT's are from central differences of 0.03 Å, which soften the turning of an X–H, so that a free H₂'s or HF's reads up to about 200i cm⁻¹. "}, "known_errors": ["This sort of step hasn't been checked against measurements. Where 17 saddles from the same search were set against experiments, mostly for small molecules on silicon and metals, r²SCAN+rVV10's energy from the gas was off by 0.38 eV on average (70% of their mean size), and too low in 16. These checks, and any counts of repeated searches, are from calculations in our DFT code, another code. The quickest 26 of 28 steps that were searched afresh in both codes had the same sort of outcome, though in one a search found only a part of the path. Their r²SCAN+rVV10 barriers and other energies differed by a mean 0.018 eV (under 2%), and by at most 0.05 eV but for two reaction energies (0.13 and 0.28 eV), whose searches probably found different products. The other 2 weren't compared.", "In a random 44 steps with a whole barrier, a harder search from another seed moved that by a mean 0.04 eV (3%), and lowered no highest saddle by over 0.05 eV, but in two it found only a barrier 0.3 or 0.5 eV (5 or 48%) higher. Of eight with a partial or stray path, it lowered one by 1.05 eV (75% of those barriers' mean). Of 11 with no barrier, it gave a saddle in one. ", "Energies are electronic ones, extrapolated to no smearing, with no zero-point, thermal or entropy terms and no spin–orbit coupling. They hold for this slab and coverage, and the slab's size wasn't varied for this case."], "reacting_bonds": {"mechanism_searched": "One S–F bond parts. The halves were drawn towards open atoms of the surface, but are free to end anywhere, or to part further.", "where_the_product's_search_began": "with F drawn to La and S to O", "bonds_to_break": ["F92–S91"], "pairs_that_the_search_drew_together": ["La73–F92", "O82–S91"]}, "outcome": "No path for this step was found, so the barrier is unknown. The search ended thus: “A self-consistent calculation didn't converge.” The product is the lowest that a separate search with the potential found, relaxed by DFT.", "values": [{"quantity": "barrier", "definition": "No path was found.", "eV": null}, {"quantity": "adsorption energy", "definition": "The energy of the adsorbed complex less that of the reactants apart. It's negative where the gas binds, before it reacts. Only places near the reacting sites were searched.", "eV": {"r²SCAN+rVV10": -0.32, "HSE06-D3(BJ)": -0.35, "rev-vdW-DF2": -0.24, "RPBE": 0.13}, "agreement": "The slab's 3 methods with dispersion agree on the sign, and span 0.11 eV, or 34% of r²SCAN+rVV10's value. RPBE, without dispersion, has the opposite sign to r²SCAN+rVV10.", "zero_point_term_to_add_eV": {"r²SCAN+rVV10": 0.04}}, {"quantity": "reaction energy", "definition": "The energy of the surface after the step less that of the reactants apart. It's negative where the step releases energy.", "eV": {"r²SCAN+rVV10": -2.32, "HSE06-D3(BJ)": -2.35, "rev-vdW-DF2": -2.06, "RPBE": -1.17}, "agreement": "The slab's 3 methods with dispersion agree on the sign, and span 0.29 eV, or 13% of r²SCAN+rVV10's value. RPBE, without dispersion, has the same sign as r²SCAN+rVV10.", "zero_point_term_to_add_eV": {"r²SCAN+rVV10": 0.04}}], "states": {"about": "All of these are r²SCAN+rVV10's, unless a key names another method. An atom's number is its place in the cell, and a bonded neighbour is any atom within about 1.3 times the sum of the covalent radii, which at a saddle can be a mere contact. Energies count from the surface before the step, with any arriving gas far away. A slab's gap and edges are those of the whole thin slab at its k-points, surface states and underside included, so they aren't the material's own. Where a molecule has no bound empty level, its LUMO is a state of its box. The dipole is the whole cell's, and is positive where its positive end is on top. Bader's charges are from VASP's smooth valence density, in basins that critic2 found, and in tests lay up to 0.23 e from those of our DFT code (about 6% of Si's, and 10% of H's). ", "in_order": [{"state": "the surface before the step", "is": "a minimum", "bonded_neighbours_Å": {"La73": "O84 2.35, O82 2.35, O85 2.35, O64 2.72, O68 2.72, O67 2.72", "O82": "La73 2.35, La79 2.35, La74 2.35"}, "bader_charges_e": {"La73": 2.08, "O82": -1.37}, "gap_eV": {"r²SCAN+rVV10": 4.46, "HSE06-D3(BJ)": 5.38}, "band_edges_from_the_vacuum_eV": {"r²SCAN+rVV10": {"highest_filled": -5.8, "lowest_empty": -1.34}, "HSE06-D3(BJ)": {"highest_filled": -6.45, "lowest_empty": -1.07}}, "dipole_e_Å": 0.01}, {"state": "the arriving gas", "is": "a molecule of SF₆", "lengths_Å": {"F92–S91": 1.57}, "bonded_neighbours_Å": {"S91": "F94 1.57, F95 1.57, F96 1.57, F97 1.57, F93 1.57, F92 1.57", "F92": "S91 1.57"}, "bader_charges_e": {"S91": 3.95, "F92": -0.66}, "homo_lumo_gap_eV": {"r²SCAN+rVV10": 8.13, "HSE06-D3(BJ)": 9.95}}, {"state": "the adsorbed complex", "is": "a minimum off the path, the lowest that was found with the gas whole, which may lie at another site", "energy_eV": -0.32, "lengths_Å": {"F92–S91": 1.57, "F94–La74": 2.94, "F96–La75": 3.67}, "bonded_neighbours_Å": {"La74": "O82 2.35, O86 2.35, O83 2.35, O68 2.72, O69 2.73, O65 2.73, F94 2.94", "La75": "O83 2.34, O84 2.35, O87 2.35, O67 2.71, O69 2.72, O66 2.73", "S91": "F97 1.57, F92 1.57, F95 1.57, F93 1.57, F96 1.58, F94 1.59", "F92": "S91 1.57", "F94": "S91 1.59, La74 2.94", "F96": "S91 1.58"}, "bader_charges_e": {"La74": 2.09, "La75": 2.08, "S91": 3.94, "F92": -0.66, "F94": -0.67, "F96": -0.67, "sum over the atoms from the gas": -0.04}, "gap_eV": {"r²SCAN+rVV10": 2.95, "HSE06-D3(BJ)": 4.13}, "dipole_e_Å": 0.08, "other_bonds_since_the_reactants": "La74–F94 formed"}, {"state": "the surface after the step", "is": "a minimum", "energy_eV": -2.32, "lengths_Å": {"F92–S91": 3.27, "La73–F92": 2.42, "O82–S91": 1.52}, "bonded_neighbours_Å": {"La73": "O84 2.33, O85 2.34, O68 2.38, O67 2.92, O64 2.95, F92 2.42, F95 2.85", "O82": "S91 1.52, La74 2.55, La79 2.64", "S91": "O82 1.52, F93 1.59, F94 1.60, F97 1.60, F95 1.65, F96 1.66, La74 3.49", "F92": "La73 2.42, La81 2.53, La79 2.63"}, "bader_charges_e": {"La73": 2.13, "O82": -1.33, "S91": 3.77, "F92": -0.81, "sum over the atoms from the gas": -0.36}, "gap_eV": {"r²SCAN+rVV10": 3.68, "HSE06-D3(BJ)": 4.81}, "band_edges_from_the_vacuum_eV": {"r²SCAN+rVV10": {"highest_filled": -6.19, "lowest_empty": -2.51}, "HSE06-D3(BJ)": {"highest_filled": -6.84, "lowest_empty": -2.03}}, "dipole_e_Å": -0.35, "other_bonds_since_the_reactants": "La57–O84, La73–F95, La74–S91, La74–F96, La79–F92 and La81–F92 formed, and La73–O82 parted"}]}, "structures": {"about": "Positions in Å of the reacting groups and the atoms that hold them, with the vacuum along +z. The minima and saddles are r²SCAN+rVV10's. The slab is periodic in its plane, so two bonded atoms may be printed a cell apart.", "the surface before the step": "O64 0.00 0.00 14.16; O67 3.92 -0.01 14.16; O68 1.96 3.40 14.16; La73 1.96 1.13 15.66; La74 0.00 4.53 15.66; La79 -1.97 1.13 15.66; La81 0.00 -2.27 15.66; O82 -0.01 2.26 16.26; O84 1.96 -1.14 16.27; O85 3.92 2.27 16.26", "the surface after the step": "O64 -0.32 0.17 14.18; O67 4.15 0.15 14.10; O68 1.64 3.04 14.41; La73 1.96 1.12 15.79; La74 -0.03 4.67 15.51; La79 -2.00 0.99 15.82; La81 -0.11 -2.20 15.78; O82 -0.38 2.66 17.05; O84 2.02 -1.19 15.45; O85 3.93 2.25 16.35; S91 -0.05 2.90 18.52; F92 0.16 0.02 16.97; F93 -0.71 1.55 19.03; F94 -1.40 3.69 18.83; F95 1.41 2.16 18.38; F96 0.70 4.33 18.17; F97 0.38 3.18 20.03"}, "run_times": ["search for the step's paths with the learned potential PET-MAD and D3(BJ), 2 runs (97 atoms): 2,231 to 4,461 s each on 16 vCPUs (AMD EPYC, Intel Xeon).", "starts for a second search with the learned potential PET-MAD and D3(BJ), 2 runs (97 atoms): 289 to 309 s each on 8 vCPUs (AMD EPYC).", "searches for saddles and their ends with a learned potential, and not DFT, 2 runs (97 atoms): 88 to 304 s each on one shared H100.", "r²SCAN+rVV10 relaxation in VASP, with the learned potential PET-MAD choosing the steps, 7 runs (90 to 97 atoms): 772 to 7,734 s each on 32 vCPUs (AMD EPYC).", "r²SCAN+rVV10 single point in VASP, after a rough start in RPBE, 6 runs (90 to 97 atoms): 531 to 1,433 s each on 32 vCPUs (AMD EPYC, Intel Xeon).", "r²SCAN+rVV10 relaxation of a molecule in VASP, with the learned potential PET-MAD choosing the steps (7 atoms): 392 s on 8 vCPUs (AMD EPYC).", "r²SCAN+rVV10 single point of a molecule in VASP, after a rough start in RPBE (7 atoms): 112 s on 8 vCPUs (AMD EPYC).", "r²SCAN+rVV10 search for saddles and their ends in VASP, with the learned potential PET-MAD choosing the steps, 2 runs (97 atoms): 60,225 to 62,452 s each on 32 vCPUs (AMD EPYC, Intel Xeon).", "search for the lowest product with the learned potential PET-MAD and D3(BJ) (97 atoms): 490 s on 16 vCPUs (AMD EPYC).", "rev-vdW-DF2 single point of a molecule in VASP, after a rough start in RPBE (7 atoms): 43 s on 8 vCPUs (AMD EPYC).", "RPBE single point of a molecule in VASP, after a rough start in RPBE (7 atoms): 21 s on 8 vCPUs (AMD EPYC).", "HSE06-D3(BJ) single point of a molecule in VASP, after a rough start in RPBE (7 atoms): 34 s on 8 vCPUs (Intel Xeon).", "rev-vdW-DF2 single point in VASP, after a rough start in RPBE, 4 runs (90 to 97 atoms): 574 to 796 s each on 16 vCPUs (AMD EPYC).", "RPBE single point in VASP, after a rough start in RPBE, 4 runs (90 to 97 atoms): 420 to 829 s each on 16 vCPUs (AMD EPYC).", "HSE06-D3(BJ) single point in VASP, after a rough start in RPBE, 4 runs (90 to 97 atoms): 943 to 6,494 s each on 32 vCPUs (AMD EPYC, Intel Xeon).", "r²SCAN+rVV10 force constants by finite differences in VASP, 4 runs (90 to 97 atoms): 11,502 to 22,623 s each on 32 vCPUs (AMD EPYC, Intel Xeon).", "r²SCAN+rVV10 force constants by finite differences in VASP (7 atoms): 1,352 s on 8 vCPUs (Intel Xeon)."]}